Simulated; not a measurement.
{"formula": "CsCuTiSe3", "space_group": "P2_1/m", "property": "electric field gradients and quadrupole couplings", "method": {"name": "r²SCAN+rVV10", "program": "dft", "known_error": "In our tests on 74 crystals, 83 quadrupole couplings of various elements lay typically 10% from the measured ones, and within 25% four times in five, though small ones can be far off."}, "notes": ["The gradients are for atoms at rest. Vzz is the tensor's principal value of largest size. A coupling is the size of eQVzz/h, for the isotope's tabulated quadrupole moment Q (Stone, IAEA, INDC(NDS)-0833, 2021). A site's number counts its element's sites in the structure's order.", "The remaining notes are on the crystal's structure and ground state.", "r²SCAN+rVV10 puts Cu's and Ag's filled d levels too high, so such a compound's gap is typically 0.6 to 1.1 eV too narrow, and can close."], "caution": "Some of these results are doubtful; see the notes after them.", "structure": {"cell": {"a": 9.039, "b": 3.794, "c": 10.003, "beta": 117.45}, "sites": [["Cs", "2e", 0.0197, 0.25, 0.2662], ["Cu", "2e", 0.5234, 0.25, 0.6031], ["Ti", "2e", 0.4695, 0.25, 0.1614], ["Se", "2e", 0.3475, 0.25, 0.8668], ["Se", "2e", 0.6621, 0.25, 0.4373], ["Se", "2e", 0.7349, 0.25, 0.8592]], "relaxed_in": "r²SCAN+rVV10", "starting_structure": "a calculated one from the Alexandria database"}, "values": {"sites": {"Cs": {"Vzz_1e21_V_per_m2": -9.61, "asymmetry": 0.53, "isotope": "133Cs", "quadrupole_coupling_size_MHz": 0.797, "highest_NQR_line_MHz": 0.166}, "Cu": {"Vzz_1e21_V_per_m2": 1.54, "asymmetry": 0.11, "Vzz_axis": "towards a neighbouring Se", "isotope": "63Cu", "quadrupole_coupling_size_MHz": 8.17, "highest_NQR_line_MHz": 4.09}, "Ti": {"Vzz_1e21_V_per_m2": -2.82, "asymmetry": 0.16, "isotope": "49Ti", "quadrupole_coupling_size_MHz": 16.8, "highest_NQR_line_MHz": 3.6}, "Se1": {"Vzz_1e21_V_per_m2": -5.1, "asymmetry": 0.55}, "Se2": {"Vzz_1e21_V_per_m2": -9.62, "asymmetry": 0.8}, "Se3": {"Vzz_1e21_V_per_m2": 6.93, "asymmetry": 0.84}}}, "ground_state": {"method": "r²SCAN+rVV10", "program": "dft", "energy_above_hull_meV_per_atom": 17, "magnetic_order": "none"}, "notes_on_the_results": {"notes": ["By Löwdin's projections, Cu's d orbitals hold 9.75 electrons, and dxy + dx²−y² − (dxz + dyz)/2 − dz² is +0.04, with z along the axis of Vzz. These counts move charge from anions to cations, so they compare only between sites with like neighbours, and to about 0.03 electron. A positive imbalance makes Vzz more positive, but uneven p orbitals, which aren't counted, often outweigh it.", "Where the asymmetry is near 1, Vzz's sign and axis say little."]}, "run_times": {"this_property": ["r²SCAN+rVV10 single point with electric field gradients (12 atoms, 140 k-points): 17 s on 16 vCPUs (Intel Xeon).", "r²SCAN+rVV10 single point (12 atoms, 140 k-points): 27 s on 16 vCPUs (Intel Xeon).", "Together these used 12 vCPU-minutes."]}}